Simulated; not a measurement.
{"formula": "Rb2KNpF8", "space_group": "I-4m2", "property": "orbital make-up of the electronic states", "method": {"name": "r²SCAN+U (U = 1 eV on Np), with Löwdin's projections of the states", "program": "dft", "known_error": "We haven't tested it with a U on an f shell, and without a U another choice of orbitals often changes a share by 10 to 60% of itself, and typically moves a centre by 0.1 eV, or by 0.3 for an early metal's d and 0.7 for a metal's p."}, "notes": ["The DFT code projects the states on free atoms' orbitals, made orthogonal by Löwdin's method, and our own script averages over energy, so counts and shares are approximate.", "A shell's centre is the mean energy of the middle 80% of its filled states, over all its element's atoms, and its marks are the means around their 10% and 90% points. Its count includes its share of the bonds, so a formally empty shell has one too.", "What a shell has below the lowest energy that is counted, as in the 2s bands of N, O and F, is left out, so its count can be short.", "Energies are from the valence-band top, and states are counted down to −12 eV, or −17 for Rb 4p and K 3p. A shell may have gaps between its marks, so its centre is a mean and needn't be a level. Weight in a distant band can pull a mark far out, and the centre too.", "The U lowers the filled states of the shell that it acts on and raises the empty ones, so these figures depend on its size.", "In reality the 5f states of Np are much changed by spin–orbit coupling and by correlation, which are left out, so their figures are only a rough guide.", "The shares of the highest filled and the lowest empty state are means over any states that are degenerate with them. Those within 0.3 eV can differ, since a flatter band nearby can outweigh that state.", "The rest of the states lies in shells that aren't named, such as most elements' outer s, or in no orbital, as between the atoms. Most metals' empty p shells aren't projected on, so their neighbours' counts and shares take in part of that weight.", "The d shell of Np is wide enough to take in part of the neighbours' states, so its weight in the filled states can be too high.", "These states are calculated without spin–orbit coupling, which would split Rb 4p.", "The remaining notes are on the crystal's structure and ground state.", "The ground state's moments on neptunium are the spins alone, without the orbital moments that spin–orbit coupling brings. The real moments on neptunium, and their order, may be quite different, or they may vanish.", "With spin–orbit coupling a gap in r²SCAN+U is usually too narrow, so it needn't be nearer the real one than the gap without.", "r²SCAN+U can choose the wrong magnetic order, or give one to a crystal that really has none."], "caution": "The crystal's structure or ground state is in some doubt; see the notes after the results.", "values": {"filled_shells": {"Rb 4p": {"electrons_per_atom": 6.0, "centre_eV": -7.49, "lower_mark_eV": -7.7, "upper_mark_eV": -6.9}, "K 3p": {"electrons_per_atom": 6.0, "centre_eV": -10.34, "lower_mark_eV": -10.4, "upper_mark_eV": -10.3}, "Np 6d": {"electrons_per_atom": 1.2, "centre_eV": -3.47, "lower_mark_eV": -3.7, "upper_mark_eV": -3.3}, "Np 5f": {"electrons_per_atom": 3.3, "centre_eV": -1.35, "lower_mark_eV": -3.1, "upper_mark_eV": 0.0}, "F 2p": {"electrons_per_atom": 5.5, "centre_eV": -2.24, "lower_mark_eV": -3.5, "upper_mark_eV": -1.2}}, "shares_within_0.3_eV_of_the_valence_band_top_percent": {"Np 5f": 76, "F 2p": 22, "the rest": 2}, "shares_within_0.3_eV_of_the_conduction_band_bottom_percent": {"Np 5f": 89, "F 2p": 10, "the rest": 1}, "shares_of_the_highest_filled_state_percent": {"Np 5f": 75, "F 2p": 24, "the rest": 2}, "shares_of_the_lowest_empty_state_percent": {"Np 5f": 89, "F 2p": 9, "the rest": 1}, "other_spins_edge_below_the_valence_band_top_eV": 1.02, "other_spins_edge_above_the_conduction_band_bottom_eV": 1.3, "top_and_bottom_have_opposite_spins": false}, "structure": {"cell": {"a": 6.122, "c": 11.81}, "sites": [["Rb", "2a", 0, 0, 0], ["Rb", "2c", 0, 0.5, 0.25], ["K", "2b", 0, 0, 0.5], ["Np", "2d", 0, 0.5, 0.75], ["F", "16j", 0.2039, 0.2914, 0.6424]], "relaxed_in": "r²SCAN+U (U = 1 eV on Np)", "starting_structure": "a calculated one from the Alexandria database"}, "ground_state": {"method": "r²SCAN+U", "program": "dft", "energy_above_hull_meV_per_atom": 3, "magnetic_order": "ferromagnetic", "kind_of_order_is_decided_in_this_method": false}, "notes_on_the_results": {"notes": ["The highest energy at which Rb 4p holds most of the states is −7.31 eV, and the next band begins 3.65 eV above that. The highest energy at which K 3p holds most of the states is −10.31 eV, and the next band begins 2.55 eV above that.", "The remaining notes are on the crystal's structure and ground state.", "The magnetic order is undecided, since the lowest states are too close to rank with confidence.", "The electrons with a U may settle in several states, and this is the lowest that a search found in this cell."]}, "run_times": {"this_property": ["r²SCAN+U single point with density of states (12 atoms, 5×5×5 k-mesh, 10×10×10 k-mesh for the density of states, spin-polarised): 2.1 min on 16 vCPUs (Intel Xeon)."]}}